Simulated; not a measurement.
{"formula": "La3Mg3IrAu2", "space_group": "P-62m", "property": "orbital make-up of the electronic states", "method": {"name": "r²SCAN, with Löwdin's projections of the states", "program": "our DFT code", "known_error": "In our tests on 61 crystals, our DFT code and VASP agreed within 0.05 eV on a centre and 1 point on a share nine times in ten, but another choice of orbitals often changes a share by 10 to 60% of itself, and typically moves a centre by 0.1 eV, or by 0.3 for an early metal's d and 0.7 for a metal's p."}, "notes": ["Our DFT code projects the states on free atoms' orbitals, made orthogonal by Löwdin's method, and our own script averages over energy, so counts and shares are approximate.", "A shell's centre is the mean energy of the middle 80% of its filled states, over all its element's atoms, and its marks are the means around their 10% and 90% points. Its count includes its share of the bonds, so a formally empty shell has one too.", "Energies are from the Fermi level, and states are counted down to −12 eV, or −17 for La 5d. A shell may have gaps between its marks, so its centre is a mean and needn't be a level. Weight in a distant band can pull a mark far out, and the centre too.", "Densities of states are of both spins, and are converged to about 5%, except beside narrow peaks and in dips. Those at the Fermi level are averaged over about 0.1 eV, so beside a steep edge they take in its tail.", "The rest of the states lies in shells that aren't named, such as most elements' outer s, or in no orbital, as between the atoms. Most metals' empty p shells aren't projected on, so their neighbours' counts and shares take in part of that weight.", "The d shell of La is wide enough to take in part of the neighbours' states, so its weight in the filled states and at the Fermi level can be too high.", "The f shell of La is empty in the free atom, so its count is mixed in from other states, and its weight in the filled states and at the Fermi level depends much on the projection.", "These states are calculated without spin–orbit coupling, which would split Au 5d and Ir 5d."], "structure": {"cell": {"a": 7.632, "c": 4.383}, "sites": [["La", "3f", 0.3975, 0, 0], ["Mg", "3g", 0.7704, 0, 0.5], ["Ir", "1a", 0, 0, 0], ["Au", "2d", "1/3", "2/3", 0.5]], "relaxed_in": "r²SCAN", "starting_structure": "a calculated one from the Open Quantum Materials Database"}, "values": {"filled_shells": {"La 5d": {"electrons_per_atom": 2.4, "centre_eV": -2.16, "lower_mark_eV": -5.2, "upper_mark_eV": -0.2}, "La 4f": {"electrons_per_atom": 0.2, "centre_eV": -1.76, "lower_mark_eV": -5.0, "upper_mark_eV": -0.1}, "Ir 5d": {"electrons_per_atom": 8.4, "centre_eV": -2.38, "lower_mark_eV": -3.1, "upper_mark_eV": -1.3}, "Au 5d": {"electrons_per_atom": 9.6, "centre_eV": -5.12, "lower_mark_eV": -5.4, "upper_mark_eV": -4.8}}, "states_at_the_fermi_level_per_eV_per_atom": 0.79, "mean_states_per_eV_per_atom_in_ranges_from_the_fermi_level": {"−1.5 to 0 eV": 0.57, "−0.3 to 0 eV": 0.8, "0 to 0.3 eV": 0.89, "0 to 1.5 eV": 0.81}, "shares_at_the_fermi_level_percent": {"La 5d": 54, "La 4f": 6, "Ir 5d": 5, "Au 5d": 2, "the rest": 33}, "states_at_the_fermi_level_per_eV_per_atom_of_its_element": {"La 5d": 1.28, "La 4f": 0.15, "Ir 5d": 0.37, "Au 5d": 0.063}}, "ground_state": {"method": "r²SCAN", "program": "our DFT code", "energy_above_hull_meV_per_atom": 26, "magnetic_order": "none"}, "notes_on_the_results": {"notes": ["Within 1.5 eV of the Fermi level the density of states, per eV and atom and averaged over about 0.1 eV, is highest (1.33) at +0.50 eV. It stays above half of that from −0.28 to +0.72 eV. Within 1.5 eV of the Fermi level it is lowest (0.23) at +1.05 eV."]}, "run_times": {"this_property": ["Our DFT code, r²SCAN single point with density of states (9 atoms, 288 k-points, 1,500-point k-mesh for the density of states): 26 s on 16 vCPUs (AMD EPYC)."]}}